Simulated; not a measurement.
{"formula": "ZrNi4Sn", "space_group": "F-43m", "property": "phonon spectrum", "method": {"name": "harmonic phonons by finite displacements in r²SCAN", "program": "The DFT code for the forces and phonopy 4.13 for the interpolation, with our own scripts for the force constants and sums", "known_error": "In our tests on crystals that r²SCAN makes magnetic metals, the highest optical frequency at Γ, without any longitudinal shift, was typically 4% from the measured one and at worst 19% (12 crystals), but it gave a stable ferromagnet (hcp Co) a large imaginary mode in two programs."}, "notes": ["The force constants are from frozen waves at 6 distinct wavevectors, on a superlattice that is at least 13 Å across.", "The electrons are smeared by 0.15 eV, which weakens any anomaly that comes from the Fermi surface.", "The sums over the modes are given whether or not the crystal survives to each temperature, and leave out anharmonicity, thermal expansion, the electrons' part and the spins' part.", "The k-points can move a metal's low modes far: in our tests a denser mesh raised one by half in one metal, and made a large imaginary one real in another.", "The spectrum is that of this magnetic state, and weak moments that the real metal lacks could hide an instability.", "An instability that the Fermi surface causes between the calculated wavevectors could be missed, as could a weak one to a uniform strain.", "The Debye temperature is that of a Debye spectrum with the same mean frequency, and can lie far from the usual one, which rests on the sound waves.", "The dispersion's lines are in the reciprocal axes of the conventional cell, and run from Γ up to the wave that doubles the primitive cell. A point with * is interpolated, which is least sure for the lowest branches, and can make a real mode imaginary.", "The values leave out spin–orbit coupling."], "caution": "The crystal's structure or ground state is in some doubt; see the notes after the results.", "structure": {"cell": {"a": 6.87}, "sites": [["Zr", "4a", 0, 0, 0], ["Ni", "16e", 0.6252, 0.6252, 0.6252], ["Sn", "4c", 0.25, 0.25, 0.25]], "relaxed_in": "r²SCAN", "starting_structure": "a calculated one from the Materials Project"}, "values": {"has_imaginary_modes": false, "highest_frequency_cm-1": 347, "optical_frequencies_at_gamma_cm-1": [75, 75, 75, 120, 120, 120, 176, 176, 176, 227, 227, 272, 272, 272, 347], "frequencies_at_zone_boundary_cm-1": {"X": [52, 52, 73, 73, 130, 153, 153, 153, 159, 176, 189, 200, 202, 202, 239, 239, 301, 308], "L": [62, 62, 76, 81, 81, 92, 160, 160, 178, 180, 180, 192, 194, 194, 261, 261, 267, 329]}, "dispersion_cm-1": {"(ζ, 0, 0)": {"ζ = 0": [0, 0, 0, 75, 75, 75, 120, 120, 120, 176, 176, 176, 227, 227, 272, 272, 272, 347], "ζ = 1/4*": [33, 33, 62, 78, 78, 85, 120, 120, 126, 174, 178, 178, 223, 224, 269, 269, 272, 343], "ζ = 1/2": [51, 51, 77, 77, 108, 111, 131, 131, 142, 171, 183, 183, 211, 217, 260, 260, 275, 334], "ζ = 3/4*": [55, 55, 73, 73, 129, 135, 147, 147, 159, 174, 192, 194, 194, 209, 248, 248, 286, 322], "ζ = 1": [52, 52, 73, 73, 130, 153, 153, 153, 159, 176, 189, 200, 202, 202, 239, 239, 301, 308]}, "(ζ, ζ, 0)": {"ζ = 0": [0, 0, 0, 75, 75, 75, 120, 120, 120, 176, 176, 176, 227, 227, 272, 272, 272, 347], "ζ = 1/4*": [38, 48, 79, 80, 83, 95, 118, 119, 135, 175, 178, 182, 219, 221, 266, 268, 271, 340], "ζ = 1/2": [56, 62, 83, 107, 108, 123, 126, 126, 173, 178, 178, 191, 200, 211, 256, 259, 275, 326], "ζ = 3/4*": [59, 60, 77, 102, 125, 136, 144, 146, 161, 174, 187, 199, 201, 206, 247, 248, 293, 312], "ζ = 1": [52, 52, 73, 73, 130, 153, 153, 153, 159, 176, 189, 200, 202, 202, 239, 239, 301, 308]}, "(ζ, ζ, ζ)": {"ζ = 0": [0, 0, 0, 75, 75, 75, 120, 120, 120, 176, 176, 176, 227, 227, 272, 272, 272, 347], "ζ = 1/8*": [26, 26, 57, 75, 81, 81, 120, 120, 124, 176, 177, 177, 224, 224, 270, 270, 271, 344], "ζ = 1/4*": [42, 42, 75, 90, 90, 98, 127, 127, 133, 179, 179, 183, 216, 216, 266, 266, 269, 338], "ζ = 3/8*": [54, 54, 76, 87, 87, 97, 147, 147, 161, 180, 180, 192, 202, 202, 262, 262, 267, 332], "ζ = 1/2": [62, 62, 76, 81, 81, 92, 160, 160, 178, 180, 180, 192, 194, 194, 261, 261, 267, 329]}}, "density_of_states": {"bin_width_cm-1": 20, "percent_of_modes": [0, 0, 4, 12, 7, 7, 9, 7, 10, 12, 9, 1, 8, 6, 2, 2, 3, 0]}, "mean_frequency_cm-1": 168, "mean_frequency_by_element_cm-1": {"Zr": 148, "Ni": 185, "Sn": 122}, "debye_temperature_of_the_mean_frequency_K": 323, "widest_gap_cm-1": 12, "branch_groups": [{"branches": 14, "range_cm-1": [0, 227], "kinetic_energy_percent": {"Ni": 57, "Sn": 21, "Zr": 21}}, {"branches": 4, "range_cm-1": [239, 347], "kinetic_energy_percent": {"Ni": 99}}], "zero_point_energy_meV_per_atom": 31.3, "vibrational_free_energy_meV_per_atom": {"50 K": 31, "100 K": 27, "200 K": 8, "298 K": -23, "600 K": -158, "1000 K": -396}, "vibrational_entropy_J_per_K_mol_atoms": {"50 K": 3.6, "100 K": 11.6, "200 K": 24.8, "298 K": 33.9, "600 K": 50.7, "1000 K": 63.3}, "isochoric_heat_capacity_J_per_K_mol_atoms": {"50 K": 7.3, "100 K": 15.7, "200 K": 21.8, "298 K": 23.4, "600 K": 24.5, "1000 K": 24.8}, "isochoric_specific_heat_at_298_K_J_per_g_K": 0.316, "mean_on_site_force_constant_N_per_m": {"Zr": 132, "Ni": 140, "Sn": 124}, "rms_displacement_along_one_axis_at_298_K_Å": {"Zr": 0.086, "Ni": 0.09, "Sn": 0.087}, "rms_displacement_along_one_axis_at_0_K_Å": {"Zr": 0.039, "Ni": 0.045, "Sn": 0.038}}, "ground_state": {"method": "r²SCAN", "program": "dft", "energy_above_hull_meV_per_atom": 29, "magnetic_order": "ferromagnetic"}, "notes_on_the_results": {"notes": ["The zone's boundary is listed only where a wave doubles the cell. The softest mode there has 99% of its kinetic energy on Ni. Ni moves furthest.", "The forces are those of its calculated ferromagnetic order at 0 K.", "The remaining notes are on the crystal's structure and ground state.", "DFT often gives a metal weak moments that the real one lacks, so this one's may not be real."]}, "run_times": {"this_property": ["r²SCAN single point (6 atoms, 12×12×12 k-mesh, spin-polarised): 34 s on 4 vCPUs (AMD EPYC).", "r²SCAN single point, 24 runs (spin-polarised): from 97 s (6 atoms, 12×12×12 k-mesh) to 7.1 min (24 atoms, 432 k-points) on 16 vCPUs (AMD EPYC), summing to 1.8 h.", "phonopy, phonon spectrum and thermal properties from given force constants (6 atoms): 1 s on 4 vCPUs (AMD EPYC).", "phonopy, phonon density of states from given force constants (6 atoms): 1 s on 4 vCPUs (AMD EPYC).", "phonopy, phonon dispersion from given force constants (6 atoms): 2 s on 4 vCPUs (AMD EPYC).", "Together these used 29 vCPU-hours."]}}